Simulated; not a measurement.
{"formula": "Ba4SnBi", "space_group": "I4_1/amd", "property": "plasma frequency and Fermi velocity", "method": {"name": "r²SCAN", "program": "The DFT code and BoltzTraP2 26.3.1", "known_error": "In our tests on 28 metals, its plasma frequencies missed the measured ones by 13% in the median and were mostly too high, most of all in the magnets Fe and FeSn, at 1.7 and 2.6 times the measured."}, "notes": ["BoltzTraP2 interpolated the bands from 100 irreducible k-points. The sums over the Fermi surface are at 300 K, without spin–orbit coupling. The plasma frequency is Drude's, unscreened. All electrons are taken to have one mean free path λ, which isn't calculated. Correlations that make electrons heavier are left out.", "These are the figures of the magnetic order that is given, and can change much with that order."], "caution": "The crystal's structure or ground state is in some doubt; see the notes after the results.", "values": {"plasma_frequency_eV": 1.92, "rms_fermi_velocity_1e5_m_per_s": 4.87, "resistivity_times_mean_free_path_1e-16_ohm_m2": 70.9, "lowest_plasma_frequency_eV": 1.85, "highest_plasma_frequency_eV": 1.95, "resistivity_times_mean_free_path_along_best_axis_1e-16_ohm_m2": 69.0, "resistivity_times_mean_free_path_along_worst_axis_1e-16_ohm_m2": 75.0, "spin_polarisation_of_current_percent": 98}, "structure": {"origin_choice": 2, "cell": {"a": 8.401, "c": 16.807}, "sites": [["Ba", "16f", 0.2441, 0, 0], ["Sn", "4a", 0, 0.75, 0.125], ["Bi", "4b", 0, 0.25, 0.375]], "relaxed_in": "r²SCAN", "starting_structure": "a calculated one from the Alexandria database"}, "ground_state": {"method": "r²SCAN", "program": "dft", "energy_above_hull_meV_per_atom": 31, "magnetic_order": "ferromagnetic"}, "notes_on_the_results": {"notes": ["The plasma frequency is 1.95 eV in the ab plane and 1.85 along c, with a root mean square of 1.92.", "The resistivity times λ is 69.0 × 10⁻¹⁶ Ω m² in the ab plane and 75.0 along c, with a harmonic mean of 70.9.", "The mean plasma frequency is 1.91 eV for the majority spin and 0.19 eV for the minority spin, which add in squares. In these sums the two spins have 0.24 and 0.06 states per eV and atom, with root-mean-square velocities of 5.38 and 1.11 × 10⁵ m/s. With one relaxation time, the current's spin polarisation is 98%, in favour of the majority spin.", "The remaining notes are on the crystal's structure and ground state.", "DFT often gives a metal weak moments that the real one lacks, so this one's may not be real."]}, "run_times": {"this_property": ["r²SCAN single point with band energies, 5 runs (12 atoms, 147 k-points, spin-polarised): from 20 s (bands at 20 k-points) to 96 s (bands at 320 k-points) on 16 vCPUs (AMD EPYC), summing to 4.5 min.", "BoltzTraP2, band interpolation and Boltzmann transport, 3 runs (12 atoms, 12 bands): from 4 s (20 irreducible k-points) to 5 s (100 irreducible k-points) on 4 vCPUs (AMD EPYC), summing to 13 s.", "Together these used 73 vCPU-minutes."]}}